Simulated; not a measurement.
{"material": "amorphous Ti₈₂Ba₁₈ oxide", "nominal_atomic_percent": {"Ba": 6.38, "O": 64.54, "Ti": 29.08}, "how_its_cells_were_made": "The learned potential PET-MAD-S 1.6 cooled 6 melts of about 100 atoms (starting temperature 3000 to 3300 K) at 66 to 73 K/ps, with its pressure corrected to DFT's, to 45% of their starting temperature, and then to 300 K in a few ps. VASP, in r²SCAN+rVV10 without spin, then relaxed each glass's atoms and volume at 0 K. Springs kept the hot anions from pairing. So fast a quench leaves more disorder than a real glass has, and the composition may really crystallise or unmix.", "cell": "Number 3 of 6. One cell's values scatter about the glass's.", "atoms_in_the_cell": {"Ba": 6, "O": 64, "Ti": 29}, "structure": {"method": "A learned potential's quench, last relaxed in r²SCAN+rVV10 by our DFT code.", "cubic_cell_side_angstrom": 10.774, "positions_angstrom": {"Ba": [[3.82, 6.8, 7.17], [7.8, 4.75, 7.8], [10.47, 2.35, 4.91], [8.43, 8.97, 6.85], [2.19, 5.31, 3.36], [1.37, 9.23, 4.86]], "O": [[1.52, 5.87, 8.18], [4.52, 9.95, 1.25], [3.05, 5.16, 10.29], [6.81, 5.41, 4.71], [9.32, 2.96, 0.52], [2.22, 9.0, 2.44], [6.92, 1.92, 0.26], [9.71, 7.57, 4.83], [3.05, 7.09, 1.24], [2.94, 2.71, 4.17], [2.57, 2.85, 9.13], [3.89, 5.01, 5.19], [10.67, 3.7, 9.32], [7.55, 10.76, 1.97], [4.91, 6.55, 2.67], [9.94, 1.17, 2.63], [5.56, 2.68, 5.15], [4.96, 0.88, 9.57], [10.47, 4.4, 6.75], [1.09, 8.73, 7.63], [3.76, 4.03, 1.58], [3.98, 1.49, 7.17], [4.78, 9.0, 9.2], [10.24, 5.16, 4.21], [8.58, 0.67, 6.03], [7.97, 3.09, 5.69], [0.39, 7.05, 2.35], [9.12, 5.35, 1.76], [5.08, 3.57, 10.19], [6.17, 7.99, 5.45], [3.96, 10.7, 3.88], [8.17, 5.16, 10.27], [0.48, 0.85, 8.63], [7.77, 7.07, 2.8], [9.78, 6.82, 7.49], [1.82, 10.23, 0.25], [5.71, 6.67, 10.74], [8.63, 1.68, 8.82], [6.85, 7.39, 8.31], [1.02, 4.31, 1.05], [1.56, 8.1, 9.98], [10.51, 6.34, 10.31], [3.71, 8.12, 4.33], [7.95, 7.86, 0.26], [5.26, 1.71, 2.48], [4.54, 4.19, 7.48], [1.62, 0.77, 2.81], [6.34, 0.07, 4.71], [5.76, 8.89, 3.12], [7.72, 2.77, 2.93], [6.37, 10.71, 7.45], [3.38, 1.69, 0.87], [6.41, 2.36, 7.99], [2.8, 10.66, 8.75], [1.39, 0.65, 6.12], [9.98, 9.03, 9.35], [6.29, 4.63, 1.55], [10.46, 9.29, 1.29], [1.44, 6.62, 5.58], [9.51, 0.51, 0.2], [7.38, 9.99, 9.8], [2.01, 3.16, 6.66], [3.97, 9.48, 6.54], [0.9, 1.88, 0.34]], "Ti": [[10.17, 1.9, 9.79], [4.61, 2.81, 8.57], [7.0, 1.31, 6.17], [9.0, 9.39, 0.05], [6.29, 6.98, 3.83], [1.13, 9.77, 9.06], [10.1, 4.69, 0.33], [5.59, 3.04, 1.08], [0.48, 0.47, 1.42], [2.09, 1.36, 7.51], [6.92, 3.63, 4.37], [1.3, 8.18, 1.12], [3.6, 0.11, 10.76], [8.5, 1.7, 1.67], [7.0, 1.06, 9.36], [3.97, 8.32, 2.48], [6.4, 8.18, 9.75], [9.63, 6.58, 3.21], [4.25, 5.69, 0.7], [0.28, 7.16, 8.83], [7.5, 6.0, 0.85], [6.01, 10.76, 2.79], [1.06, 4.17, 7.93], [5.01, 9.39, 5.02], [3.34, 1.39, 3.03], [10.58, 6.16, 5.85], [4.62, 10.39, 8.01], [3.86, 3.39, 5.73], [2.43, 3.43, 0.21]]}}, "density": {"method": "The volume that VASP's r²SCAN+rVV10 gave after the learned potential's quench.", "known_error": "It was 4% from the measured density (root mean square) in 45 oxide glasses and dense films.", "g_per_cm3": 4.3}, "thermal_conductivity": {"method": "Calculated by the harmonic theory of Allen and Feldman, in r²SCAN+rVV10 without spin, by our plane-wave PAW DFT code. That relaxed the cell's atoms again at its volume, to 0.003 eV/Å, and found its force constants by perturbation theory, at 500 eV and Γ. They were interpolated to 4×4×4 wavevectors, with the long-ranged forces of the Born charges. A mode's diffusivity sums its couplings to the others by the heat flux, and we gave that sum's delta function a Gaussian's standard deviation of 1.2 meV, which is four spacings of the lower half of the modes. The modes have Bose–Einstein statistics, and the structure is frozen at every temperature. Anharmonicity, the long free paths of sound waves, any electrons' heat and a film's interfaces are left out.", "known_error": "It usually reads low, and it failed its check on films. For about 55 bulk oxide glasses at room temperature, it gave a median 0.8 of the measured value, and 0.65 to 1.1 for eight in ten. About a quarter of those were measured as diffusivities, which we multiplied by our own heat capacities. For 19 oxide and nitride films the median was 0.8 too, but that range was 0.5 to 1.6, and it predicted the changes between one laboratory's films no better than assuming none. In–Zn and In–Ga–Zn oxides read 0.45 to 0.75, and no oxide of Hf or Zr could be checked. Other temperatures are nearly unchecked, and the cold values can be much lower still, as Si₃N₄'s was at 100 K.", "cautions": ["Some of these results are doubtful; see the notes after them."], "at_300_k_w_per_m_k": 0.973, "along_x_y_and_z_at_300_k_w_per_m_k": [1.01, 1.01, 0.899], "by_temperature_w_per_m_k": {"100 K": 0.453, "150 K": 0.648, "200 K": 0.793, "250 K": 0.897, "300 K": 0.973, "400 K": 1.07, "500 K": 1.13, "600 K": 1.16}, "notes_on_the_results": {"cautions": ["In this cell, some interpolated modes away from Γ are imaginary, and are left out."]}}, "dielectric_response": {"method": "Perturbation theory in r²SCAN+rVV10 by our DFT code, on a shifted 2×2×2 mesh, with the ions' part from the harmonic modes at Γ. One soft mode can dominate that part in a cell.", "known_error": "These weren't themselves checked against measurements. In 356 oxide cells both constants were a median 2% above those of a method in VASP, whose static constant erred by about 25% against measured oxides. That one was 1.6 to 1.8 times too high for five of nine films with much La or Zr, and only 0.4 to 0.6 of the four highest measured constants, those of Nb₂O₅, SrTa₂O₆, LaLuO₃ and a bismuth borate.", "electronic_dielectric_constant": 4.86, "static_dielectric_constant": 37.8, "mean_born_charges_e": {"Ba": 2.97, "O": -2.52, "Ti": 4.95}}, "run_times": ["r²SCAN+rVV10 relaxation, perturbation theory with a field and Allen–Feldman sums in our DFT code (99 atoms): 529 s on 16 vCPUs (AMD EPYC)."]}